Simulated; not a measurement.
{"formula": "CaCoRu2B2", "space_group": "Cmmm", "property": "magnetic moments under pressure", "method": {"name": "r²SCAN, from cells of slightly less and more volume with the shape and atoms relaxed, at 0 K", "program": "dft", "known_error": "In our tests of r²SCAN on three strongly magnetic metals, the net moment's fall with pressure was within 12% of the measured one in two of them, but three times too small in YFe₂, and in 29 crystals whose d ln m/d ln V was 1 or more, another meta-GGA found no magnetic order in half, and typically differed by a factor of two in the rest."}, "notes": ["The remaining notes are on the crystal's structure and ground state.", "r²SCAN puts the magnetic metals Cr, Fe and Co too low in energy beside many of their compounds, so one that has been made can seem unstable, most of all where that element is among its competing phases.", "r²SCAN can give a metal moments that are too large, or that the real one lacks, and can choose the wrong order."], "structure": {"cell": {"a": 5.712, "b": 8.91, "c": 2.968}, "sites": [["Ca", "2a", 0, 0, 0], ["Co", "2c", 0.5, 0, 0.5], ["Ru", "4f", 0.25, 0.25, 0.5], ["B", "4i", 0, 0.3235, 0]], "relaxed_in": "r²SCAN", "starting_structure": "a calculated one, made by putting other elements into a structure from the Materials Project or the Crystallography Open Database and relaxing it with the learned potential PET-OMat"}, "values": {"log_moment_slope_with_log_volume": 1.52, "hydrostatic_bulk_modulus_GPa": 177}, "ground_state": {"method": "r²SCAN", "program": "dft", "energy_above_hull_meV_per_atom": 60, "magnetic_order": "antiferromagnetic"}, "notes_on_the_results": {"notes": ["With 2% less and more volume (steps of 0.02 in ln V), and the shape and atoms relaxed, in the same magnetic order, the pressure changes by +3.69 and −3.37 GPa, which is a bulk modulus of 177 GPa. Each 1% of volume changes a by 0.35%, b by 0.31% and c by 0.34%.", "The integral of the spin density's size, which is 0.32 μB per atom, changes by −3.08% when squeezed and by +3.00% when stretched, so d ln m/d ln V is 1.52.", "The remaining notes are on the crystal's structure and ground state.", "Against the structure on which the magnetic orders were first compared, the lowest one's relaxation shifts atoms by up to 0.05 Å."]}, "run_times": {"this_property": ["r²SCAN relaxation in a fixed cell, 8 runs (12 atoms, 576 k-points, spin-polarised): from 28 s (2 steps) to 49 s (3 steps) on 16 vCPUs (AMD EPYC), summing to 5.6 min."]}}